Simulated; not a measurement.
{"formula": "W2NiB2", "space_group": "Immm", "property": "electron–phonon coupling and superconductivity", "method": {"name": "Harmonic phonons and their coupling to the electrons by linear response in r²SCAN, without spin–orbit coupling, and then the isotropic Eliashberg equations, with an assumed μ* of 0.13, the conventional value (arXiv:cond-mat/9604124), which we take at the phonons' root mean square energy", "program": "dft", "known_error": "In our tests on 39 superconductors it gave 0.3 to 5.5 times the measured transition temperature, and typically 1.3 times, on 20 its λ was typically 1.5 times the value inferred from experiment, and a few metals that hardly superconduct, or don't, got transitions of up to 12 K."}, "notes": ["The mesh of phonons stands for a supercell 11 Å wide. The electrons' smearing of 0.4 eV, with which the phonons were calculated, can hide a weak charge-density wave. For the sums over the Fermi surface, the phonons and their coupling were interpolated onto a much denser mesh.", "Spin–orbit coupling is left out, which may matter with W.", "A transition temperature of zero means that none was found down to 0.1 K."], "structure": {"cell": {"a": 3.19, "b": 4.543, "c": 7.061}, "sites": [["W", "4i", 0, 0, 0.2993], ["Ni", "2b", 0, 0.5, 0.5], ["B", "4g", 0, 0.296, 0]], "relaxed_in": "r²SCAN", "starting_structure": "a calculated one from the Materials Project"}, "values": {"electron_phonon_coupling_lambda": 0.27, "lambda_by_the_element_that_moves": {"W": 0.18, "Ni": 0.04, "B": 0.05}, "three_lowest_branches_share_of_lambda_percent": 33, "most_strongly_coupled_share_of_the_zone_that_gives_half_of_lambda_percent": 30, "superconducting_temperature_K": 0.0, "superconducting_temperature_at_other_mu_star_K": {"0.10": 0, "0.16": 0}, "superconducting_temperature_anisotropic_K": 0.0, "sommerfeld_coefficient_with_phonon_enhancement_mJ_per_K2_per_mol_of_formula_units": 4.6, "states_of_both_spins_at_fermi_level_per_eV_per_atom": 0.31, "plasma_energy_eV": 3.5, "root_mean_square_fermi_speed_1e6_m_per_s": 0.4, "coupling_weighted_logarithmic_mean_phonon_energy_meV": 25, "coupling_weighted_root_mean_square_phonon_energy_meV": 36, "lambda_times_mean_square_phonon_energy_meV2": 350, "phonon_energy_below_which_half_of_lambda_lies_meV": 21, "highest_phonon_energy_meV": 85}, "ground_state": {"method": "r²SCAN", "program": "dft", "energy_above_hull_meV_per_atom": 0, "magnetic_order": "none"}, "notes_on_the_results": {"notes": ["With an eighth of the points on the mesh for the Fermi surface, λ comes out 6% higher. That is usually mostly the coarser mesh's own error, and no error bar. The full mesh's density of states is within 3% of the converged one. The phonons' own mesh wasn't refined.", "The remaining notes are on the crystal's structure and ground state.", "Spin–orbit coupling takes the ground state's density of states at the Fermi level from 0.29 to 0.21 per eV per atom."]}, "run_times": {"this_property": ["r²SCAN single point, 2 runs (5 atoms): 3 s (192 k-points) and 7 s (1,728 k-points) on 4 vCPUs.", "r²SCAN relaxation (5 atoms, 768 k-points, 4 steps): 7 s on 4 vCPUs (AMD EPYC 9R45).", "r²SCAN DFPT electron–phonon coupling with its ground state, Boltzmann resistivity and Eliashberg equations (5 atoms, 864 k-points, 32-point q-mesh, 16,384-point fine k- and q-mesh): 37 min on 60 vCPUs (Intel Xeon).", "Together these used 37 vCPU-hours."]}}